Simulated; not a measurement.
{"formula": "YBi3Cr4O12", "space_group": "Pm", "property": "spontaneous polarisation and its reversal", "method": {"name": "r²SCAN+U (U = 1 eV on Cr), by the Berry phase along a path from a relaxed non-polar structure, at 0 K", "program": "The DFT code, with our own scripts for that structure, the path, the branch and the barrier", "known_error": "In our tests on 22 ferroelectric phases, the polarisation at 0 K was typically 28% from the one measured at finite temperature and usually too high, by half or more in all five with barriers under 5 meV per atom. At worst it was 6.6 times the measured one in SrBi₂Ta₂O₉ and 3.5 times in Sn₂P₂S₆, or 1.9 and 2.3 times other published values, which we took up only after seeing those misses. No measurement tests the barrier or the field."}, "notes": ["The polarisation by this route is the change from the reference, a non-polar structure halfway to the reversed crystal, on the one branch that the Berry phase follows over 7 points of a path from there to the crystal, which are interpolated and not relaxed. It is the charge that this route carries, and one that moves other atoms, or turns whole molecules, can give another size or the opposite sign.", "The components add as vectors along the cell's oblique axes, and so aren't projections.", "The reference was relaxed with its symmetry held, and is given with its own axes, origin and order of sites.", "The reference is the top of the path. Another route could be easier.", "The ideal field comes from the path's steepest slope of the energy against the polarisation, with the whole crystal turning over at once. Real crystals switch at far lower fields, by moving the walls between domains, if they don't break down first.", "Of three far references that were found, DFT was given only the one that a learned potential, PET-OMat, chose after relaxing each itself. No value here is the potential's.", "References were sought only in the crystal's primitive cell. An antipolar order that needs a larger cell wasn't tried, and could lie far lower, even below the crystal.", "Where a cation has a lone pair, as Pb, Bi and Sn can, r²SCAN can greatly overstate the polar distortion, as it did in PbTiO₃ and Sn₂P₂S₆.", "Spin–orbit coupling, which the path leaves out, may narrow the gap along it, and if it closes the gap the polarisation doesn't hold.", "The remaining notes are on the crystal's structure and ground state.", "In our tests on oxides, the gap in r²SCAN with a U missed measured ones by 0.5 eV on average, and was about as often too wide as too narrow.", "With spin–orbit coupling a gap in r²SCAN+U is usually too narrow, so it needn't be nearer the real one than the gap without.", "r²SCAN+U can choose the wrong magnetic order, or give one to a crystal that really has none."], "caution": "Some of these results are doubtful; see the notes after them.", "structure": {"cell": {"a": 5.367, "b": 7.697, "c": 5.566, "beta": 90.03}, "sites": [["Y", "1a", -0.0003, 0, 0.0013], ["Bi", "1a", 0.4752, 0, 0.5101], ["Bi", "1b", 0.4964, 0.5, 0.6098], ["Bi", "1b", 0.9783, 0.5, 0.1077], ["Cr", "2c", 0.4846, 0.2467, 0.063], ["Cr", "2c", 0.9847, 0.2476, 0.5616], ["O", "1a", 0.5868, 0, 0.0862], ["O", "1a", 0.8948, 0, 0.5967], ["O", "1b", 0.076, 0.5, 0.538], ["O", "1b", 0.3952, 0.5, 0.0406], ["O", "2c", 0.1788, 0.1987, 0.2603], ["O", "2c", 0.2771, 0.1983, 0.7732], ["O", "2c", 0.6796, 0.292, 0.3636], ["O", "2c", 0.7885, 0.2893, 0.8621]], "relaxed_in": "r²SCAN+U (U = 1 eV on Cr)", "starting_structure": "a guess, made by putting other elements into another crystal's structure, and relaxing or resizing it with learned potentials"}, "values": {"spontaneous_polarisation_μC_per_cm2": null, "switching_barrier_upper_bound_meV_per_atom": 83.7, "polar_well_depth_upper_bound_meV_per_atom": 83.7, "ideal_switching_field_upper_bound_MV_per_cm": 247, "polarisation_by_this_route_μC_per_cm2": 7.3, "its_components_along_the_axes_μC_per_cm2": {"a": 3.5, "c": -6.4}, "quanta_between_branches_μC_per_cm2": {"a": 37.4, "c": 38.8}, "shifts_along_the_polarisation_Å": {"Y": 0.35, "Bi1": 0.25, "Bi2": -0.19, "Bi3": -0.22, "Cr1": 0.01, "Cr2": 0.02, "O1": 0.16, "O2": -0.38, "O3": 0.37, "O4": -0.11, "O5": -0.02, "O6": -0.14, "O7": 0.08, "O8": 0.06}, "reference_band_gap_eV": 1.06, "reference_energy_above_the_crystal_meV_per_atom": 83.7, "reference_structure": {"space_group": "Cmmm", "cell": {"a": 7.623, "b": 7.628, "c": 7.825}, "sites": [["Y", "2a", 0, 0, 0], ["Bi", "2b", 0.5, 0, 0], ["Bi", "2c", 0.5, 0, 0.5], ["Bi", "2d", 0, 0, 0.5], ["Cr", "8m", 0.25, 0.25, 0.2483], ["O", "4e", 0.25, 0.25, 0], ["O", "4f", 0.25, 0.25, 0.5], ["O", "8n", 0, 0.3108, 0.2492], ["O", "8o", 0.1846, 0, 0.243]]}}, "ground_state": {"method": "r²SCAN+U", "program": "dft", "energy_above_hull_meV_per_atom": 19, "magnetic_order": "antiferromagnetic"}, "notes_on_the_results": {"notes": ["The polarisation is given as this route's and not as the crystal's, since the route carries so little charge for its barrier that a field is unlikely to drive it.", "The shifts of the crystal's sites run from the reference to the crystal, and are measured from the mean of the O atoms. The largest shift in any direction is 0.57 Å, of O.", "The path has a gap at every point that was calculated.", "The search went on to far references, which take a large shear, or a shift of over 1.2 Å for some atom or 0.56 Å as a root mean square. Their paths' values are printed only for comparison, since a real crystal may well not switch by so long a route.", "A far one, in space group P-1, lies 314 meV per atom above the crystal. Its unrelaxed path's barrier is 381 meV per atom, and it carries 71.3 μC/cm²."]}, "run_times": {"this_property": ["r²SCAN+U relaxation, 3 runs (20 atoms, 36 k-points, spin-polarised): from 14 s (7 steps) to 26 s (11 steps) on 16 vCPUs, summing to 62 s.", "r²SCAN+U single point, 2 runs (20 atoms, spin-polarised): 12 s (192 k-points) and 25 s (144 k-points) on 16 vCPUs (AMD EPYC).", "r²SCAN+U single point with band energies, 4 runs (20 atoms, spin-polarised): from 18 s (192 k-points, bands at 56 k-points) to 2.0 min (144 k-points, bands at 147 k-points) on 16 vCPUs, summing to 4.6 min.", "r²SCAN+U single point with Berry-phase polarisation (20 atoms, 100 k-points, spin-polarised): 58 s on 4 vCPUs (Intel Xeon).", "r²SCAN+U single point with Berry-phase polarisation, 25 runs (20 atoms, 100 k-points, spin-polarised): 17 to 66 s each on 16 vCPUs, summing to 16 min.", "The learned potential PET-OMat, screening of polarisation-switching paths (20 atoms, 3 paths): 27 s on 4 vCPUs (Intel Xeon).", "Together these used 6.1 vCPU-hours."]}}